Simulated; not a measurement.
{"formula": "SrRh6As4", "space_group": "P-6m2", "property": "orbital make-up of the electronic states", "method": {"name": "r²SCAN, with Löwdin's projections of the states", "program": "our DFT code", "known_error": "In our tests on 61 crystals, our DFT code and VASP agreed within 0.05 eV on a centre and 1 point on a share nine times in ten, but another choice of orbitals often changes a share by 10 to 60% of itself, and typically moves a centre by 0.1 eV, or by 0.3 for an early metal's d and 0.7 for a metal's p."}, "notes": ["Our DFT code projects the states on free atoms' orbitals, made orthogonal by Löwdin's method, and our own script averages over energy, so counts and shares are approximate.", "A shell's centre is the mean energy of the middle 80% of its filled states, over all its element's atoms, and its marks are the means around their 10% and 90% points. Its count includes its share of the bonds, so a formally empty shell has one too.", "Energies are from the Fermi level, and states are counted down to −12 eV, or −17 for As 4s and As 4p. A shell may have gaps between its marks, so its centre is a mean and needn't be a level. Weight in a distant band can pull a mark far out, and the centre too.", "Densities of states are of both spins, and are converged to about 5%, except beside narrow peaks and in dips. Those at the Fermi level are averaged over about 0.1 eV, so beside a steep edge they take in its tail.", "The rest of the states lies in shells that aren't named, such as most elements' outer s, or in no orbital, as between the atoms. Most metals' empty p shells aren't projected on, so their neighbours' counts and shares take in part of that weight.", "The empty d shell of Sr is projected on for the shares, and not for the counts.", "The d shell of Sr is wide enough to take in part of the neighbours' states, so its weight at the Fermi level can be too high."], "values": {"filled_shells": {"Rh 4d": {"electrons_per_atom": 8.3, "centre_eV": -2.89, "lower_mark_eV": -5.5, "upper_mark_eV": -1.1}, "As 4s": {"electrons_per_atom": 1.6, "centre_eV": -12.36, "lower_mark_eV": -13.4, "upper_mark_eV": -7.2}, "As 4p": {"electrons_per_atom": 3.5, "centre_eV": -4.92, "lower_mark_eV": -6.8, "upper_mark_eV": -1.8}}, "states_at_the_fermi_level_per_eV_per_atom": 0.48, "mean_states_per_eV_per_atom_in_ranges_from_the_fermi_level": {"−1.5 to 0 eV": 0.57, "−0.3 to 0 eV": 0.46, "0 to 0.3 eV": 0.46, "0 to 1.5 eV": 0.49}, "shares_at_the_fermi_level_percent": {"Rh 4d": 70, "As 4p": 20, "Sr 4d": 4, "As 4s": 2, "the rest": 4}, "states_at_the_fermi_level_per_eV_per_atom_of_its_element": {"Sr 4d": 0.19, "Rh 4d": 0.61, "As 4s": 0.025, "As 4p": 0.27}}, "structure": {"cell": {"a": 7.242, "c": 3.837}, "sites": [["Sr", "1a", 0, 0, 0], ["Rh", "3j", 0.5347, 0.4653, 0], ["Rh", "3k", 0.2022, 0.7978, 0.5], ["As", "1c", "1/3", "2/3", 0], ["As", "3k", 0.8092, 0.1908, 0.5]], "relaxed_in": "r²SCAN", "starting_structure": "a measured one from the Crystallography Open Database"}, "ground_state": {"method": "r²SCAN", "program": "our DFT code", "energy_above_hull_meV_per_atom": 15, "magnetic_order": "none"}, "notes_on_the_results": {"notes": ["Within 1.5 eV of the Fermi level the density of states, per eV and atom and averaged over about 0.1 eV, is highest (1.49) at the lower end of that range. Within 1.5 eV of the Fermi level it is lowest (0.40) at −0.30 eV."]}, "run_times": {"this_property": ["Our DFT code, r²SCAN single point with density of states, 2 runs (11 atoms, 324 k-points, 2,057-point k-mesh for the density of states): 19 to 34 s each on 16 vCPUs.", "Of these, the runs added for the analysis of the shells (methods run: r²SCAN) used 5.1 vCPU-minutes.", "Of these, the runs added for the analysis of the Fermi level (methods run: r²SCAN) used 9.1 vCPU-minutes.", "A calculation may also rest on runs that weren't added for it."]}}